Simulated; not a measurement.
{"formula": "Li2MnSiO4", "space_group": "Pmn2_1", "property": "lattice thermal conductivity", "of": {"temperature_K": 300}, "method": {"name": "the phonons' Boltzmann equation with three-phonon, four-phonon and isotope scattering but none by spins, and wave-like tunnelling between branches, on forces from r²SCAN+U", "program": "The DFT code, phono3py 4.13 and FourPhonon 1.3, with our own scripts for the force constants", "known_error": "In our test of r²SCAN near 300 K on 44 crystals that are bonded in three dimensions, it lay typically 13% above single crystals' measured values and 50% above polycrystals', and one in ten was off by a factor of 2. None of those was a metal or a magnet, or held hydrogen."}, "notes": ["The conductivity is a mean over directions, for the perfect lattice as it is at 0 K, whether or not that survives to this temperature.", "The force constants were fitted to the forces in 46 randomly displaced supercells, with Born charges found by perturbation theory with PBEsol+U, on the crystal as relaxed in that, with a U of 3.9 eV on Mn.", "The strongest bonds set the cubic forces' share, which says little of a loosely held atom.", "The carriers' medians are weighted by the heat that each mode carries, and that of the free path needn't be the product of the other two. These medians follow whichever modes still carry the heat, so more scattering can raise them.", "The carriers' speed along a direction is only its part that way, and the figures that name no direction are of the mean.", "Branches are counted from the lowest at each wavevector.", "The phonons' mesh has 441 wavevectors, and a listed mode's share of the heat is that of all its equivalent wavevectors together. The modes nearest Γ also stand for the longer waves that the mesh misses, so their shares, and those of the lowest frequencies, depend on the mesh.", "Tunnelling between branches is in the conductivity, and is left out of the shares of the heat and of the medians.", "The crystal is taken as perfectly ordered, and any mixing of its elements on one kind of site, as in a solid solution, would usually lower the conductivity, and greatly if their masses differ widely.", "An element's sites are numbered in the order in which the structure lists them.", "The heat capacity and the diffusivity too are the vibrations' alone.", "Wavevectors q are in the reciprocal axes of the conventional cell.", "The remaining notes are on the crystal's structure and ground state.", "In our tests on oxides of divalent Mn or Ni, the gap in r²SCAN with a U was mostly too narrow, by up to 1.8 eV.", "r²SCAN+U can choose the wrong magnetic order, or give one to a crystal that really has none."], "structure": {"cell": {"a": 6.312, "b": 5.343, "c": 4.968}, "sites": [["Li", "4b", 0.2492, 0.1691, 0], ["Mn", "2a", 0, 0.3297, 0.4971], ["Si", "2a", 0, 0.6793, 0.0071], ["O", "2a", 0, 0.3839, 0.913], ["O", "2a", 0, 0.6875, 0.3365], ["O", "4b", 0.2118, 0.8212, 0.8932]], "relaxed_in": "r²SCAN+U (U = 1.7 eV on Mn)", "starting_structure": "a measured one from the Crystallography Open Database"}, "values": {"conductivity_W_per_m_K": 10, "conductivity_by_axis_W_per_m_K": {"a": 14, "b": 6.8, "c": 11}, "isotopically_pure_conductivity_W_per_m_K": 10, "conductivity_in_100_nm_grains_W_per_m_K": 6.1, "conductivity_by_axis_within_one_100_nm_grain_W_per_m_K": {"a": 8.6, "b": 3.8, "c": 5.8}, "frequency_below_which_heat_is_carried_in_100_nm_grains_cm-1": {"50%": 93, "90%": 230}, "percent_of_heat_by_the_lowest_three_branches_in_100_nm_grains": 65, "lattice_thermal_diffusivity_mm2_per_s": 3.8, "isochoric_heat_capacity_MJ_per_m3_K": 2.71, "heat_carriers": {"median_free_path_nm": 66, "median_speed_km_per_s": 3.3, "median_lifetime_ps": 17, "percent_of_heat_capacity_that_carries_half_the_heat": 0.71}, "heat_carriers_along_the_best_direction": {"median_speed_km_per_s": 2.8, "median_lifetime_ps": 13, "percent_of_heat_capacity_that_carries_half_the_heat": 0.6}, "heat_carriers_along_the_worst_direction": {"median_speed_km_per_s": 2.5, "median_lifetime_ps": 18, "percent_of_heat_capacity_that_carries_half_the_heat": 0.26}, "frequency_below_which_heat_is_carried_cm-1": {"50%": 70, "90%": 182}, "percent_of_heat_by_frequency_cm-1": {"0 to 25": 4, "25 to 50": 24, "50 to 75": 25, "75 to 100": 20, "100 to 125": 8, "125 to 150": 4, "150 to 175": 6, "175 to 200": 2, "200 to 225": 2, "225 to 250": 1, "over 250": 5}, "percent_of_heat_by_branch": {"1": 30, "2": 28, "3": 20, "4": 2, "5": 6, "6": 4, "7 to 48": 10}, "modes_that_carry_the_most_heat": [{"branch": 3, "at": "q = (1/7, 0, 0)", "equivalent_wavevectors": 2, "frequency_cm-1": 59, "speed_km_per_s": 7.5, "lifetime_ps": 38, "percent_of_heat": 4.0}, {"branch": 1, "at": "q = (0, 0, 1/9)", "equivalent_wavevectors": 2, "frequency_cm-1": 25, "speed_km_per_s": 3.3, "lifetime_ps": 200, "percent_of_heat": 3.9}, {"branch": 3, "at": "q = (1/7, 0, 1/9)", "equivalent_wavevectors": 4, "frequency_cm-1": 78, "speed_km_per_s": 7.1, "lifetime_ps": 17, "percent_of_heat": 2.8}, {"branch": 1, "at": "q = (1/7, 0, 1/9)", "equivalent_wavevectors": 4, "frequency_cm-1": 40, "speed_km_per_s": 3.8, "lifetime_ps": 54, "percent_of_heat": 2.6}, {"branch": 1, "at": "q = (0, 1/7, 0)", "equivalent_wavevectors": 2, "frequency_cm-1": 31, "speed_km_per_s": 3.4, "lifetime_ps": 88, "percent_of_heat": 2.4}, {"branch": 2, "at": "q = (1/7, 1/7, 1/9)", "equivalent_wavevectors": 8, "frequency_cm-1": 52, "speed_km_per_s": 3.9, "lifetime_ps": 25, "percent_of_heat": 2.4}, {"branch": 2, "at": "q = (1/7, 0, 1/9)", "equivalent_wavevectors": 4, "frequency_cm-1": 43, "speed_km_per_s": 4.3, "lifetime_ps": 40, "percent_of_heat": 2.4}, {"branch": 3, "at": "q = (1/7, 1/7, 1/9)", "equivalent_wavevectors": 8, "frequency_cm-1": 93, "speed_km_per_s": 6.0, "lifetime_ps": 10, "percent_of_heat": 2.3}], "heat_capacity_weighted_anharmonic_linewidth_percent_of_frequency": 1.3, "cubic_forces_at_classical_thermal_displacements_percent_of_harmonic": 16, "four_phonon_percent_of_heat_carrying_phonons_scattering": 5, "tunnelling_percent_of_conductivity": 3}, "ground_state": {"method": "r²SCAN+U", "program": "dft", "energy_above_hull_meV_per_atom": 0, "magnetic_order": "antiferromagnetic"}, "notes_on_the_results": {"notes": ["The forces are those of the antiferromagnetic state that was calculated, at 0 K. Its spins then have less symmetry than the crystal, so the fit averages the force constants over their domains, and misses the harmonic forces by 0.3%. Heat that the spins carry is left out, and so is their scattering of phonons. That scattering would lower the lattice's part, above all where the spins are disordered. In our test at 300 K, MnF₂, MnO and MnTe, and NiO and Fe₂O₃ with a U, came out at 0.7 to 1.4 times their measured conductivities, but Cr₂O₃ at 3.4 times.", "The conductivity would be 5% higher without four-phonon scattering, and unchanged in the relaxation-time approximation.", "Our own correction for the longest sound waves, which phono3py's mesh samples poorly, gives 16% of the conductivity.", "The grains' walls are taken to scatter every phonon. The conductivity in grains includes 0.29 W/(m K) of tunnelling, which was calculated again with the walls' scattering added to the modes' widths. The values by axis within one grain include tunnelling.", "By the fitted force constants, the lowest optical mode at Γ is 112 cm⁻¹, moving the atoms mostly along a, with 65% of its kinetic energy on Mn and 26% on O (26% on O3); and the lowest mode of the waves that double the cell, at q = (0, 1/2, 0), is 83 cm⁻¹, moving the atoms mostly along c, with 50% of its kinetic energy on Mn, 31% on O (11% on O1 and 11% on O3) and 15% on Si. A mode can be low because its atoms are heavy, so these shares needn't show which atom is held most loosely.", "A separate calculation of its harmonic spectrum, by frozen waves, found no imaginary mode at its own wavevectors."]}, "run_times": {"this_property": ["Drawing of randomly displaced supercells: 2 s on 4 vCPUs (AMD EPYC).", "r²SCAN+U single point, 50 runs (spin-polarised): from 11 s (96 atoms, 2 k-points) to 86 s (160 atoms, 9 k-points) on 16 vCPUs, summing to 22 min.", "PBEsol+U single point (32 atoms, 32 k-points, spin-polarised): 21 s on 4 vCPUs (AMD EPYC).", "PBEsol+U single point (32 atoms, 5×5×5 k-mesh, spin-polarised): 21 s on 16 vCPUs (AMD EPYC).", "PBEsol+U relaxation (32 atoms, 32 k-points, spin-polarised, 6 steps): 16 s on 16 vCPUs (AMD EPYC).", "PBEsol+U single point with band energies, 2 runs (32 atoms, 5×5×5 k-mesh, spin-polarised): 23 s (bands at 16 k-points) and 45 s (bands at 73 k-points) on 16 vCPUs (AMD EPYC).", "PBEsol+U DFPT permittivity and Born charges with their ground state (32 atoms, 32 k-points, further k-points of its own for the field's response, spin-polarised): 41 s on 16 vCPUs (AMD EPYC).", "phono3py and FourPhonon, phonon Boltzmann transport with three-phonon scattering and randomly sampled four-phonon processes, after a fit of force constants to given forces (16 atoms, 441 three-phonon q-points): 3.5 min on 16 vCPUs (Intel Xeon).", "Together these used 7.4 vCPU-hours."]}}